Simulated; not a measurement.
{"formula": "PbZrO3", "space_group": "Cm", "property": "band gap under pressure", "method": {"name": "r²SCAN, from cells of slightly less and more volume with the shape and atoms relaxed, at 0 K", "program": "dft", "known_error": "In our tests of r²SCAN on nine mostly stiff crystals without moments, the gap's dE/d ln V was on average 1.0 eV from the measured one and its dE/dP 7 meV per GPa, though a soft crystal's error per GPa can be many times that."}, "notes": ["The slopes leave out spin–orbit coupling, which can change them.", "The remaining notes are on the crystal's structure and ground state.", "The gap in r²SCAN is typically 20 to 30% too narrow, by our tests.", "With spin–orbit coupling a gap in r²SCAN is usually too narrow, so it needn't be nearer the real one than the gap without."], "caution": "Some of these results are doubtful; see the notes after them.", "structure": {"cell": {"a": 8.39, "b": 8.267, "c": 4.203, "beta": 90.6}, "sites": [["Pb", "2a", 0, 0, 0], ["Pb", "2a", 0.4837, 0, 0.9485], ["Zr", "4b", 0.2133, 0.2505, 0.5209], ["O", "2a", 0.1613, 0, 0.5526], ["O", "2a", 0.7129, 0, 0.5795], ["O", "4b", 0.1873, 0.233, 0.0392], ["O", "4b", 0.4516, 0.2193, 0.5635]], "relaxed_in": "r²SCAN", "starting_structure": "a calculated one from the Materials Project"}, "values": {"gap_slope_with_pressure_meV_per_GPa": null, "gap_slope_with_log_volume_eV": null, "least_direct_gap_slope_with_log_volume_eV": null, "hydrostatic_bulk_modulus_GPa": 117}, "measured": ["Measured on PbZrO3 (orthorhombic perovskite, Pbam): bulk modulus 154 GPa.", "Measured on PbZrO3 (orthorhombic (I), Pbam): bulk modulus 154 GPa (Birch-Murnaghan fit with K' fixed at 4, high-pressure X-ray diffraction)."], "ground_state": {"method": "r²SCAN", "program": "dft", "energy_above_hull_meV_per_atom": 38, "band_gap_eV": 3.09, "band_gap_with_spin_orbit_eV": 2.83, "magnetic_order": "none"}, "notes_on_the_results": {"notes": ["With 2% less and more volume (steps of 0.02 in ln V), and the shape and atoms relaxed, the pressure changes by +2.42 and −2.24 GPa, which is a bulk modulus of 117 GPa. Each 1% of volume changes a by 0.46%, b by 0.31% and c by 0.23%, and the angles too.", "The r²SCAN gap changes by −32 meV when squeezed and by +24 meV when stretched. Those make no single slope. The squeezed side alone gives a dE/d ln V of 1.60 eV and the stretched side 1.18, and neither counts as a result.", "The least direct gap changes by −32 meV when squeezed and by +24 meV when stretched. Those make no single slope. The squeezed side alone gives a dE/d ln V of 1.60 eV and the stretched side 1.18, and neither counts as a result.", "A small strain leads to a lower energy, so the structure may be unstable, and these results are for it with its symmetry kept.", "The remaining notes are on the crystal's structure and ground state.", "The crystal's relaxation began in space group Pm with 20 atoms in the primitive cell, and ended within 0.03 Å of the higher symmetry of space group Cm."]}, "run_times": {"this_property": ["r²SCAN relaxation in a fixed cell, 9 runs (10 atoms, 250 k-points): from 10 s (1 step) to 30 s (6 steps) on 16 vCPUs (AMD EPYC), summing to 3.0 min.", "r²SCAN single point with band energies, 3 runs (10 atoms, 64 k-points, bands at 46 k-points): 13 to 14 s each on 4 vCPUs (AMD EPYC), summing to 41 s.", "Together these used 51 vCPU-minutes."]}}